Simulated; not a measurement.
{"formula": "Ag2CuGaSe4", "space_group": "I-4", "property": "plasma frequency and Fermi velocity", "method": {"name": "r²SCAN", "program": "The DFT code and BoltzTraP2 26.3.1", "known_error": "In our tests on 28 metals, its plasma frequencies missed the measured ones by 13% in the median and were mostly too high, most of all in the magnets Fe and FeSn, at 1.7 and 2.6 times the measured."}, "notes": ["BoltzTraP2 interpolated the bands from 150 irreducible k-points. The sums over the Fermi surface are at 300 K, without spin–orbit coupling. The plasma frequency is Drude's, unscreened. All electrons are taken to have one mean free path λ, which isn't calculated. Correlations that make electrons heavier are left out."], "structure": {"cell": {"a": 5.852, "c": 11.119}, "sites": [["Ag", "2a", 0, 0, 0], ["Ag", "2c", 0, 0.5, 0.25], ["Cu", "2b", 0, 0, 0.5], ["Ga", "2d", 0, 0.5, 0.75], ["Se", "8g", 0.22, 0.2468, 0.6234]], "relaxed_in": "r²SCAN", "starting_structure": "a calculated one from the Alexandria database"}, "values": {"plasma_frequency_eV": 2.87, "rms_fermi_velocity_1e5_m_per_s": 2.85, "resistivity_times_mean_free_path_1e-16_ohm_m2": 20.4, "lowest_plasma_frequency_eV": 2.84, "highest_plasma_frequency_eV": 2.88, "resistivity_times_mean_free_path_along_best_axis_1e-16_ohm_m2": 19.6, "resistivity_times_mean_free_path_along_worst_axis_1e-16_ohm_m2": 22.1}, "ground_state": {"method": "r²SCAN", "program": "dft", "energy_above_hull_meV_per_atom": 57, "magnetic_order": "none"}, "notes_on_the_results": {"notes": ["The plasma frequency is 2.88 eV in the ab plane and 2.84 along c, with a root mean square of 2.87. On their own k-mesh, these sums have 0.92 states per eV and atom at the Fermi level.", "The resistivity times λ is 19.6 × 10⁻¹⁶ Ω m² in the ab plane and 22.1 along c, with a harmonic mean of 20.4."]}, "run_times": {"this_property": ["r²SCAN single point with band energies (8 atoms, 245 k-points, bands at 67 k-points): 28 s on 4 vCPUs (AMD EPYC).", "r²SCAN single point with band energies, 2 runs (8 atoms, 245 k-points): 13 s (bands at 150 k-points) and 28 s (bands at 320 k-points) on 16 vCPUs (AMD EPYC).", "BoltzTraP2, band interpolation and Boltzmann transport, 2 runs (8 atoms, 4 bands): 3 s (150 irreducible k-points) and 4 s (67 irreducible k-points) on 4 vCPUs (AMD EPYC).", "Together these used 13 vCPU-minutes."]}}